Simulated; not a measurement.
{"material": "amorphous Si₄₄Ta₃₂Zr₂₄ oxide", "nominal_atomic_percent": {"O": 68.35, "Si": 13.92, "Ta": 10.13, "Zr": 7.59}, "how_its_cells_were_made": "The learned potential PET-MAD-S 1.6 cooled 6 melts of about 99 atoms (starting temperature 4100 to 4500 K) at 91 to 99 K/ps, with its pressure corrected to DFT's, to 45% of their starting temperature, and then to 300 K in a few ps. VASP, in r²SCAN+rVV10 without spin, then relaxed each glass's atoms and volume at 0 K. Springs kept the hot anions from pairing. So fast a quench leaves more disorder than a real glass has, and the composition may really crystallise or unmix.", "cell": "Number 6 of 6. One cell's values scatter about the glass's.", "atoms_in_the_cell": {"O": 67, "Si": 14, "Ta": 10, "Zr": 7}, "structure": {"method": "A learned potential's quench, last relaxed in r²SCAN+rVV10 by our DFT code.", "cubic_cell_side_angstrom": 11.198, "positions_angstrom": {"O": [[8.54, 8.25, 7.41], [10.66, 4.72, 1.97], [3.97, 2.37, 5.79], [3.18, 6.35, 10.2], [7.1, 10.02, 0.16], [6.9, 10.17, 3.0], [10.68, 0.24, 4.34], [2.35, 6.37, 3.8], [4.72, 3.93, 9.44], [5.26, 10.71, 8.47], [8.88, 4.46, 5.58], [3.88, 10.02, 3.06], [0.08, 1.53, 1.9], [0.57, 7.17, 1.5], [5.78, 6.23, 0.07], [2.26, 0.03, 1.34], [9.92, 2.91, 3.78], [3.83, 10.74, 5.78], [3.8, 8.24, 5.47], [7.95, 6.28, 3.94], [2.12, 0.64, 3.86], [3.33, 4.92, 1.6], [9.65, 10.49, 6.48], [9.6, 8.58, 2.74], [3.99, 5.05, 5.83], [6.28, 3.88, 5.56], [4.4, 3.63, 3.66], [1.33, 9.38, 2.92], [9.0, 8.03, 0.16], [1.13, 10.88, 6.31], [10.18, 3.07, 11.1], [2.66, 9.67, 8.36], [3.01, 2.41, 0.26], [1.43, 3.63, 3.25], [0.92, 0.18, 9.47], [6.46, 1.24, 10.11], [3.6, 7.15, 7.85], [1.92, 4.54, 8.94], [0.56, 7.24, 9.51], [10.14, 9.62, 8.9], [7.11, 6.16, 6.63], [4.82, 0.41, 0.89], [6.0, 7.98, 4.22], [1.12, 2.27, 5.52], [7.81, 10.69, 8.25], [5.48, 5.85, 2.9], [11.1, 8.85, 5.12], [7.29, 6.73, 9.29], [3.43, 0.18, 10.17], [0.1, 9.5, 11.14], [7.19, 7.59, 1.84], [1.18, 4.71, 0.38], [8.02, 4.83, 1.76], [5.88, 8.11, 7.86], [6.24, 10.33, 6.15], [2.72, 1.14, 7.84], [7.63, 4.0, 7.89], [6.39, 1.64, 7.43], [5.66, 3.6, 1.42], [9.21, 10.95, 1.72], [9.98, 5.75, 10.88], [9.82, 0.49, 10.5], [8.0, 2.19, 1.42], [11.05, 6.19, 3.82], [4.88, 8.95, 10.34], [1.48, 6.42, 6.69], [7.39, 4.02, 10.67]], "Si": [[7.51, 4.59, 6.4], [3.31, 0.87, 0.47], [6.48, 0.06, 7.48], [6.65, 6.9, 3.24], [10.85, 10.56, 9.99], [4.71, 3.68, 5.24], [2.41, 10.6, 2.83], [10.98, 10.43, 5.58], [7.25, 3.57, 1.03], [9.01, 9.75, 7.75], [2.4, 11.17, 8.9], [4.74, 4.53, 2.37], [7.29, 7.3, 7.74], [10.74, 4.48, 0.35]], "Ta": [[2.97, 6.58, 5.56], [5.6, 10.82, 10.53], [0.01, 8.1, 3.41], [1.97, 6.35, 8.62], [0.26, 1.92, 3.86], [1.4, 5.2, 2.42], [9.71, 1.43, 0.93], [2.57, 1.02, 5.94], [10.85, 7.65, 11.14], [8.03, 9.49, 1.74]], "Zr": [[4.24, 9.25, 7.26], [9.34, 4.92, 3.7], [5.05, 7.16, 9.69], [6.42, 2.96, 9.03], [3.15, 4.23, 10.61], [7.73, 6.25, 0.09], [5.35, 9.8, 4.33]]}}, "density": {"method": "The volume that VASP's r²SCAN+rVV10 gave after the learned potential's quench.", "known_error": "It was 4% from the measured density (root mean square) in 45 oxide glasses and dense films.", "g_per_cm3": 4.63}, "thermal_conductivity": {"method": "Calculated by the harmonic theory of Allen and Feldman, in r²SCAN+rVV10 without spin, by our plane-wave PAW DFT code. That relaxed the cell's atoms again at its volume, to 0.003 eV/Å, and found its force constants by perturbation theory, at 500 eV and Γ. They were interpolated to 4×4×4 wavevectors, with the long-ranged forces of the Born charges. A mode's diffusivity sums its couplings to the others by the heat flux, and we gave that sum's delta function a Gaussian's standard deviation of 1.3 meV, which is four spacings of the lower half of the modes. The modes have Bose–Einstein statistics, and the structure is frozen at every temperature. Anharmonicity, the long free paths of sound waves, any electrons' heat and a film's interfaces are left out.", "known_error": "It usually reads low, and it failed its check on films. For about 55 bulk oxide glasses at room temperature, it gave a median 0.8 of the measured value, and 0.65 to 1.1 for eight in ten. About a quarter of those were measured as diffusivities, which we multiplied by our own heat capacities. For 19 oxide and nitride films the median was 0.8 too, but that range was 0.5 to 1.6, and it predicted the changes between one laboratory's films no better than assuming none. In–Zn and In–Ga–Zn oxides read 0.45 to 0.75, and no oxide of Hf or Zr could be checked. Other temperatures are nearly unchecked, and the cold values can be much lower still, as Si₃N₄'s was at 100 K.", "at_300_k_w_per_m_k": 0.639, "along_x_y_and_z_at_300_k_w_per_m_k": [0.656, 0.68, 0.581], "by_temperature_w_per_m_k": {"100 K": 0.33, "150 K": 0.448, "200 K": 0.531, "250 K": 0.592, "300 K": 0.639, "400 K": 0.704, "500 K": 0.745, "600 K": 0.771}}, "dielectric_response": {"method": "Perturbation theory in r²SCAN+rVV10 by our DFT code, on a shifted 2×2×2 mesh, with the ions' part from the harmonic modes at Γ. One soft mode can dominate that part in a cell.", "known_error": "These weren't themselves checked against measurements. In 356 oxide cells both constants were a median 2% above those of a method in VASP, whose static constant erred by about 25% against measured oxides. That one was 1.6 to 1.8 times too high for five of nine films with much La or Zr, and only 0.4 to 0.6 of the four highest measured constants, those of Nb₂O₅, SrTa₂O₆, LaLuO₃ and a bismuth borate.", "electronic_dielectric_constant": 3.22, "static_dielectric_constant": 9.89, "mean_born_charges_e": {"O": -2.08, "Si": 3.6, "Ta": 5.52, "Zr": 4.86}}, "run_times": ["r²SCAN+rVV10 relaxation, perturbation theory with a field and Allen–Feldman sums in our DFT code (98 atoms): 546 s on 16 vCPUs (Intel Xeon)."]}